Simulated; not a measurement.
{"formula": "Ti2MnSi3", "space_group": "P6_3/mmc", "property": "electric field gradients and quadrupole couplings", "method": {"name": "r²SCAN", "program": "dft", "known_error": "In our tests on 74 crystals, none a known magnet or with a U, 83 quadrupole couplings lay typically 10% from the measured ones, but small ones can be far off, and in four salts with nearly degenerate d orbitals Fe's Mössbauer splittings were mostly 1.6 to 3 times too large."}, "notes": ["The gradients are for atoms at rest. Vzz is the tensor's principal value of largest size. A coupling is the size of eQVzz/h, for the isotope's tabulated quadrupole moment Q (Stone, IAEA, INDC(NDS)-0833, 2021).", "The gradients are those of the magnetic state, whose order, uneven filling of the orbitals or slight distortion can give a site a gradient or an asymmetry that the structure's symmetry forbids. Where it makes a site's atoms differ, the largest is given. An NQR line leaves out the hyperfine field of that order, which would split it.", "The remaining notes are on the crystal's structure and ground state.", "r²SCAN can give a metal moments that are too large, or that the real one lacks, and can choose the wrong order."], "caution": "Some of these results are doubtful; see the notes after them.", "structure": {"cell": {"a": 4.887, "c": 7.577}, "sites": [["Ti", "4f", "1/3", "2/3", 0.0622], ["Mn", "2a", 0, 0, 0], ["Si", "6h", 0.8313, 0.6626, 0.25]], "relaxed_in": "r²SCAN", "starting_structure": "a calculated one from the Open Quantum Materials Database"}, "values": {"sites": {"Ti": {"Vzz_1e21_V_per_m2": -0.79, "asymmetry": 0.24, "isotope": "49Ti", "quadrupole_coupling_size_MHz": 4.72, "highest_NQR_line_MHz": 1.01}, "Mn": {"Vzz_1e21_V_per_m2": -1.64, "asymmetry": 0.19, "Vzz_axis": "along c", "isotope": "55Mn", "quadrupole_coupling_size_MHz": 13.1, "highest_NQR_line_MHz": 3.89}, "Si": {"Vzz_1e21_V_per_m2": -4.09, "asymmetry": 0.1}}}, "ground_state": {"method": "r²SCAN", "program": "dft", "energy_above_hull_meV_per_atom": 88, "magnetic_order": "antiferromagnetic"}, "notes_on_the_results": {"notes": ["By Löwdin's projections, Mn's d orbitals hold 6.17 electrons, and dxy + dx²−y² − (dxz + dyz)/2 − dz² is −0.14, with z along the axis of Vzz. These counts move charge from anions to cations, so they compare only between sites with like neighbours, and to about 0.03 electron. A positive imbalance makes Vzz more positive, but uneven p orbitals, which aren't counted, often outweigh it.", "At Ti and Si, a coarser mesh of k-points may change the gradient by up to a quarter, or by 0.04 × 10²¹ V/m² where it is small.", "The remaining notes are on the crystal's structure and ground state.", "A non-collinear magnetic order, of which none was calculated, is likely to be lower."]}, "run_times": {"this_property": ["r²SCAN single point with electric field gradients, 2 runs (24 atoms, spin-polarised): 30 s (280 k-points) and 75 s (600 k-points) on 16 vCPUs.", "r²SCAN single point (24 atoms, 350 k-points, spin-polarised): 43 s on 16 vCPUs (AMD EPYC).", "Together these used 39 vCPU-minutes."]}}